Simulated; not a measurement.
{"formula": "Ba4SeS3", "space_group": "Cmmm", "property": "point defect", "of": {"defect": "F on S's site", "site": ["S", "4e", 0.25, 0.25, 0]}, "method": {"name": "HSE06 supercell at one k-point, with the atoms held where r²SCAN+rVV10 left them after a search in PBEsol, and corrected for its size", "program": "VASP 6.6.1, with our DFT code for the band gap and the permittivities, and pydefect 0.10.1 for the correction"}, "notes": ["Charges from +1 to −1 were calculated, in a supercell of 48 atoms whose images lie 12.1 Å apart. There, at one mean-value k-point, away from Γ, VASP relaxed nine defect structures with PBEsol, and then, with r²SCAN+rVV10, the best at each charge that the defect held. A relaxation stops, often at its first step in the second functional, once it is predicted to gain under 4 meV more in the first or 8 meV in the second, and that gain is counted. One that runs out of steps may have up to 50 meV left. The size correction (after Kumagai and Oba) uses a static permittivity of 12.7. Of two sites it is on the one that is lowest at a charge of +1, by 0.00 eV in PBEsol. Its other charges were started only there, and on another site its levels may differ.", "Only the nearest neighbours are listed, so longer bonds may be left out.", "The remaining notes are on the crystal's structure and ground state.", "The gap in r²SCAN+rVV10 is typically 20 to 30% too narrow, by our tests."], "caution": "Some of these results are doubtful; see the notes after them.", "structure": {"cell": {"a": 9.118, "b": 12.894, "c": 4.558}, "sites": [["Ba", "4g", 0.2446, 0, 0], ["Ba", "4j", 0, 0.2473, 0.5], ["Se", "2c", 0.5, 0, 0.5], ["S", "2d", 0, 0, 0.5], ["S", "4e", 0.25, 0.25, 0]], "relaxed_in": "r²SCAN+rVV10", "starting_structure": "a calculated one from the Alexandria database"}, "values": {"host_band_gap_eV": 2.99, "stable_charges": [1, 0], "further_charges_may_be_stable": true, "transition_levels": [{"charges": "+1/0", "above_valence_band_eV": 2.96, "below_conduction_band_eV": 0.04, "kind": "shallow donor"}]}, "ground_state": {"method": "r²SCAN+rVV10", "program": "our DFT code", "energy_above_hull_meV_per_atom": 5, "magnetic_order": "none"}, "notes_on_the_results": {"notes": ["VASP then ran HSE06 on two of the defect's structures and on the perfect cell, with the atoms held. Those are the states that were stable in r²SCAN or might become so, and the hybrid hasn't tested any other charge. The valence-band top is the perfect cell's highest level, moved by r²SCAN's step from its k-point to the true top, and the gap of 3.0 eV is HSE06's by our DFT code.", "As the Fermi level rises through the gap, the defect's charge goes from +1 to 0. (+1/0) is shallow: no deeper state of its electron was found, and a hydrogen-like model with a calculated band mass of 0.41 free-electron masses binds it by roughly 0.035 eV. No negative state was found to be stable in the gap.", "Counting from the valence-band top, the study from r²SCAN+rVV10's energies, in the same gap, has (+1/0) shallow, about 0.035 eV from the conduction-band bottom by a hydrogen-like model.", "At a charge of +1, it has 3 Ba at 2.75 Å, where S had 6 Ba at 3.22 Å (of which 3 Ba are now 3.90 Å away), and lies 0.8 Å off the site.", "In HSE06 some of the charge is in a band at a charge of 0, so that state is left out.", "At a charge of −1 the extra electrons spread widely from each of the search's usual starting structures that settled in PBEsol, whose conduction band lies too low. So two distorted starting structures were relaxed again at a k-point where that band lies 0.58 eV higher. None gave a settled structure with those electrons localised in the gap. A DX centre isn't ruled out.", "These further numbers aren't settled. A state at a charge of 0 isn't counted, since some of the charge is in a band. If it is counted, then by HSE06's own states, at +1 and 0, (+1/0) lies 0.06 eV below the conduction-band bottom. The energy of so spread an electron depends on the cell. At its one k-point, the perfect crystal's lowest empty level lies 0.15 eV above the conduction-band bottom, and the electron gains up to 0.08 eV by exchange with itself.", "A shallow level's depth isn't the hybrid's own, since the model takes its mass and permittivity from the study in r²SCAN. HSE06 often makes so wide a gap too narrow, by a few tenths of an eV or, in the widest, by over 2 eV, so levels may lie further from one edge or both than is given, and one just inside the true gap may be missed."], "on_the_method": {"known_error": "Twenty donors' levels were 0.13 eV from measured ones on average, but the eight deeper than 0.1 eV were 0.3 off and the worst 1.2."}}, "run_times": {"this_property": ["Our DFT code, r²SCAN single point, 2 runs (8 atoms): 7 s (32 k-points) and 11 s (128 k-points) on 4 vCPUs (AMD EPYC).", "Our DFT code, r²SCAN single point with band energies, 2 runs (8 atoms, 32 k-points): 9 s (bands at 15 k-points) and 15 s (bands at 63 k-points) on 4 vCPUs (AMD EPYC).", "Our DFT code, HSE06 single point with band energies (8 atoms, 45 k-points, bands at 3 k-points): 53 s on 16 vCPUs (Intel Xeon).", "Our DFT code, r²SCAN single point with band energies (8 atoms, 105 k-points, bands at 4 k-points): 14 s on 4 vCPUs (Intel Xeon).", "Our DFT code, r²SCAN DFPT Γ-point phonons, permittivity and Born charges with their ground state (8 atoms, 54 k-points, further k-points of its own for the field's response): 37 s on 16 vCPUs (Intel Xeon).", "pydefect, finite-size charge corrections, 8 runs: 2 to 4 s each on 4 vCPUs, summing to 19 s.", "Its runs, timed or not, include those on the perfect crystal, and the semilocal search for the defect's structures."]}}